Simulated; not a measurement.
{"material": "amorphous Be₂Tm₂O₅ on GaN", "family": "amorphous insulators on GaN and silicon carbide", "design": {"channel": "GaN", "host": "Tm", "guest": "Be", "share": 0.5, "nitrogen": 0}, "what": "one periodic stack of amorphous Be₂Tm₂O₅ and GaN(0001), with two interfaces", "formula": "Be28Ga120Tm28H18N120O79", "method": "Quenched from the melt with the learned potential PET-MAD, and partly relaxed in r²SCAN (our DFT code) with the channel's inner planes held. The barriers use this stack's line-up, HSE06 edges for the channel, and dielectric-dependent PBE0 edges for the vibrating glass. The channel is two mirrored halves, whose backs are capped with hydrogen and face each other across a gap.", "check_against_measurements": {"summary": "Barriers for holes were compared with 18 photoemission values from three groups, mostly of simple oxides on GaN. A change of insulator within one group's values was 0.63 eV off, against 1.03 eV for predicting no change, but among the metal oxides alone it was hardly better than predicting no change. Barriers for electrons failed the same check (1.6 eV off, no better than no change), and oxynitrides, the interface's own dipole and the other properties are unchecked.", "properties": {"barrier for holes": {"bar": "missed, with an error in a change of 0.63 eV, where 0.5 was allowed and predicting no change gives 1.03", "least_change_taken_as_resolved": "0.65 eV"}}, "failed": {"barrier for electrons": "an error in a change of 1.63 eV, against a bar of 0.50 and 1.60 for predicting no change"}}, "known_limit": "Against 12 measured cases on GaN and SiC, ten of this method's conduction edges were within about 0.8 eV, as often high as low. MgO's was about 3 eV too low, and that of an oxide of Al and Ti 1.5 eV too high. So a change in the barrier for electrons between insulators was no better than predicting none. Where our DFT code holds a lanthanide's 4f shell in the core, it uses pslibrary's PAW files with an added f projector. That projector was set by agreement with VASP, so a repeat in VASP isn't wholly independent.", "caveats": ["The learned potential treated Tm as Lu. DFT has Tm with its 4f shell in the core, so the edges leave out any 4f levels.", "By our own rule, a cell is partly crystallised if its cations' strongest Bragg peak is over half a perfect crystal's. Glassy ones have 0.15 to 0.4 of it, and some lie between.", "The hybrid's gaps of these glasses can miss those of real films by about 2 eV either way. Silica's is 9.9 eV against a measured 8.9 (Afanas'ev and Stesmans, 2000), and MgO's barriers on GaN are 2.3 eV for holes and 0.1 for electrons, against a measured 1.2 and 2.8 (Supardan and colleagues, 2019)."], "quench_ps": 14.1, "partly_crystallised": false, "strongest_bragg_peak_of_the_cations": 0.202, "barriers_ev": {"electrons": 2.153, "holes": 1.107}, "r2scan_gap_at_one_k_point_ev": 2.274, "largest_force_left_ev_angstrom": 0.07, "structure_from_learned_potential": {"lattice_angstrom": [[9.567, 5.524, 0.0], [-9.567, 5.524, 0.0], [0.0, 0.0, 46.423]], "sites_fractional": [["Ga", 0.0021, 0.5051, 0.6056], ["Ga", 0.1668, 0.8362, 0.6047], ["Ga", 0.9953, 0.0011, 0.6054], ["Ga", 0.1669, 0.3344, 0.606], ["Ga", 0.3294, 0.6693, 0.6011], ["Ga", 0.336, 0.1664, 0.6075], ["Ga", 0.5029, 0.5032, 0.6046], ["Ga", 0.6644, 0.831, 0.601], ["Ga", 0.5017, 0.9973, 0.6043], ["Ga", 0.6663, 0.333, 0.6063], ["Ga", 0.8299, 0.6649, 0.601], ["Ga", 0.8344, 0.1668, 0.6008], ["N", 0.1631, 0.6706, 0.5896], ["N", 0.3356, 0.0014, 0.5915], ["N", 0.1674, 0.166, 0.5929], ["N", 0.3328, 0.4998, 0.5913], ["N", 0.4995, 0.8335, 0.5886], ["N", 0.4988, 0.3335, 0.5921], ["N", 0.6628, 0.6647, 0.5883], ["N", 0.8328, 0.9982, 0.5888], ["N", 0.6654, 0.1671, 0.5905], ["N", 0.832, 0.4971, 0.5908], ["N", 0.0006, 0.8369, 0.591], ["N", 0.003, 0.3376, 0.591], ["Ga", 0.1654, 0.6672, 0.548], ["Ga", 0.3338, 0.0005, 0.5491], ["Ga", 0.1672, 0.1666, 0.5496], ["Ga", 0.3335, 0.4994, 0.5487], ["Ga", 0.5001, 0.834, 0.5474], ["Ga", 0.4998, 0.333, 0.5494], ["Ga", 0.6656, 0.6659, 0.5472], ["Ga", 0.8339, 0.9995, 0.5475], ["Ga", 0.6658, 0.1669, 0.5484], ["Ga", 0.833, 0.4984, 0.5486], ["Ga", 0.0008, 0.8346, 0.5486], ["Ga", 0.0016, 0.335, 0.5486], ["N", 0.0, 0.5, 0.5347], ["N", 0.1667, 0.8333, 0.5347], ["N", 0.0, 0.0, 0.5347], ["N", 0.1667, 0.3333, 0.5347], ["N", 0.3333, 0.6667, 0.5347], ["N", 0.3333, 0.1667, 0.5347], ["N", 0.5, 0.5, 0.5347], ["N", 0.6667, 0.8333, 0.5347], ["N", 0.5, 0.0, 0.5347], ["N", 0.6667, 0.3333, 0.5347], ["N", 0.8333, 0.6667, 0.5347], ["N", 0.8333, 0.1667, 0.5347], ["Ga", 0.0, 0.5, 0.4925], ["Ga", 0.1667, 0.8333, 0.4925], ["Ga", 0.0, 0.0, 0.4925], ["Ga", 0.1667, 0.3333, 0.4925], ["Ga", 0.3333, 0.6667, 0.4925], ["Ga", 0.3333, 0.1667, 0.4925], ["Ga", 0.5, 0.5, 0.4925], ["Ga", 0.6667, 0.8333, 0.4925], ["Ga", 0.5, 0.0, 0.4925], ["Ga", 0.6667, 0.3333, 0.4925], ["Ga", 0.8333, 0.6667, 0.4925], ["Ga", 0.8333, 0.1667, 0.4925], ["N", 0.1667, 0.6667, 0.4787], ["N", 0.3333, 1.0, 0.4787], ["N", 0.1667, 0.1667, 0.4787], ["N", 0.3333, 0.5, 0.4787], ["N", 0.5, 0.8333, 0.4787], ["N", 0.5, 0.3333, 0.4787], ["N", 0.6667, 0.6667, 0.4787], ["N", 0.8333, 1.0, 0.4787], ["N", 0.6667, 0.1667, 0.4787], ["N", 0.8333, 0.5, 0.4787], ["N", 0.0, 0.8333, 0.4787], ["N", 1.0, 0.3333, 0.4787], ["Ga", 0.1667, 0.6667, 0.4366], ["Ga", 0.3333, 1.0, 0.4366], ["Ga", 0.1667, 0.1667, 0.4366], ["Ga", 0.3333, 0.5, 0.4366], ["Ga", 0.5, 0.8333, 0.4366], ["Ga", 0.5, 0.3333, 0.4366], ["Ga", 0.6667, 0.6667, 0.4366], ["Ga", 0.8333, 1.0, 0.4366], ["Ga", 0.6667, 0.1667, 0.4366], ["Ga", 0.8333, 0.5, 0.4366], ["Ga", 0.0, 0.8333, 0.4366], ["Ga", 1.0, 0.3333, 0.4366], ["N", 0.0, 0.5, 0.4228], ["N", 0.1667, 0.8333, 0.4228], ["N", 0.0, 0.0, 0.4228], ["N", 0.1667, 0.3333, 0.4228], ["N", 0.3333, 0.6667, 0.4228], ["N", 0.3333, 0.1667, 0.4228], ["N", 0.5, 0.5, 0.4228], ["N", 0.6667, 0.8333, 0.4228], ["N", 0.5, 0.0, 0.4228], ["N", 0.6667, 0.3333, 0.4228], ["N", 0.8333, 0.6667, 0.4228], ["N", 0.8333, 0.1667, 0.4228], ["Ga", 0.0, 0.5, 0.3806], ["Ga", 0.1667, 0.8333, 0.3806], ["Ga", 0.0, 0.0, 0.3806], ["Ga", 0.1667, 0.3333, 0.3806], ["Ga", 0.3333, 0.6667, 0.3806], ["Ga", 0.3333, 0.1667, 0.3806], ["Ga", 0.5, 0.5, 0.3806], ["Ga", 0.6667, 0.8333, 0.3806], ["Ga", 0.5, 0.0, 0.3806], ["Ga", 0.6667, 0.3333, 0.3806], ["Ga", 0.8333, 0.6667, 0.3806], ["Ga", 0.8333, 0.1667, 0.3806], ["N", 0.1667, 0.6667, 0.3668], ["N", 0.3333, 1.0, 0.3668], ["N", 0.1667, 0.1667, 0.3668], ["N", 0.3333, 0.5, 0.3668], ["N", 0.5, 0.8333, 0.3668], ["N", 0.5, 0.3333, 0.3668], ["N", 0.6667, 0.6667, 0.3668], ["N", 0.8333, 1.0, 0.3668], ["N", 0.6667, 0.1667, 0.3668], ["N", 0.8333, 0.5, 0.3668], ["N", 0.0, 0.8333, 0.3668], ["N", 1.0, 0.3333, 0.3668], ["H", 0.3333, 1.0, 0.3448], ["H", 0.1667, 0.1667, 0.3448], ["H", 0.3333, 0.5, 0.3448], ["H", 0.5, 0.8333, 0.3448], ["H", 0.6667, 0.6667, 0.3448], ["H", 0.6667, 0.1667, 0.3448], ["H", 0.8333, 0.5, 0.3448], ["H", 0.0, 0.8333, 0.3448], ["H", 1.0, 0.3333, 0.3448], ["Ga", 0.9981, 0.4982, 0.9982], ["Ga", 0.1627, 0.8286, 0.9973], ["Ga", 0.0006, 0.0027, 0.001], ["Ga", 0.1635, 0.3321, 0.0013], ["Ga", 0.3302, 0.6683, 0.0009], ["Ga", 0.3319, 0.1669, 0.999], ["Ga", 0.5018, 0.5012, 0.0006], ["Ga", 0.6618, 0.8328, 0.0043], ["Ga", 0.4955, 0.9985, 0.0006], ["Ga", 0.6654, 0.3407, 0.998], ["Ga", 0.8311, 0.6728, 0.0028], ["Ga", 0.8299, 0.1653, 0.0005], ["N", 0.1619, 0.6644, 0.0134], ["N", 0.3283, 0.9976, 0.0121], ["N", 0.1676, 0.1676, 0.0148], ["N", 0.3324, 0.5016, 0.0133], ["N", 0.4947, 0.833, 0.0154], ["N", 0.4978, 0.3322, 0.0133], ["N", 0.6621, 0.6665, 0.0161], ["N", 0.8332, 0.0011, 0.0146], ["N", 0.6625, 0.1701, 0.0129], ["N", 0.8333, 0.5034, 0.0129], ["N", 0.0028, 0.8364, 0.014], ["N", 0.9961, 0.3315, 0.0136], ["Ga", 0.1654, 0.6664, 0.0556], ["Ga", 0.332, 0.9995, 0.0552], ["Ga", 0.1674, 0.1669, 0.0563], ["Ga", 0.3336, 0.5004, 0.0558], ["Ga", 0.4988, 0.8332, 0.0569], ["Ga", 0.4998, 0.3327, 0.0556], ["Ga", 0.6659, 0.6661, 0.0573], ["Ga", 0.8343, 0.0009, 0.0565], ["Ga", 0.666, 0.1676, 0.0555], ["Ga", 0.8337, 0.4998, 0.0555], ["Ga", 0.0015, 0.8342, 0.056], ["Ga", 0.9996, 0.3334, 0.0559], ["N", 0.0, 0.5, 0.0697], ["N", 0.1667, 0.8333, 0.0697], ["N", 0.0, 0.0, 0.0697], ["N", 0.1667, 0.3333, 0.0697], ["N", 0.3333, 0.6667, 0.0697], ["N", 0.3333, 0.1667, 0.0697], ["N", 0.5, 0.5, 0.0697], ["N", 0.6667, 0.8333, 0.0697], ["N", 0.5, 0.0, 0.0697], ["N", 0.6667, 0.3333, 0.0697], ["N", 0.8333, 0.6667, 0.0697], ["N", 0.8333, 0.1667, 0.0697], ["Ga", 0.0, 0.5, 0.1119], ["Ga", 0.1667, 0.8333, 0.1119], ["Ga", 0.0, 0.0, 0.1119], ["Ga", 0.1667, 0.3333, 0.1119], ["Ga", 0.3333, 0.6667, 0.1119], ["Ga", 0.3333, 0.1667, 0.1119], ["Ga", 0.5, 0.5, 0.1119], ["Ga", 0.6667, 0.8333, 0.1119], ["Ga", 0.5, 0.0, 0.1119], ["Ga", 0.6667, 0.3333, 0.1119], ["Ga", 0.8333, 0.6667, 0.1119], ["Ga", 0.8333, 0.1667, 0.1119], ["N", 0.1667, 0.6667, 0.1257], ["N", 0.3333, 1.0, 0.1257], ["N", 0.1667, 0.1667, 0.1257], ["N", 0.3333, 0.5, 0.1257], ["N", 0.5, 0.8333, 0.1257], ["N", 0.5, 0.3333, 0.1257], ["N", 0.6667, 0.6667, 0.1257], ["N", 0.8333, 1.0, 0.1257], ["N", 0.6667, 0.1667, 0.1257], ["N", 0.8333, 0.5, 0.1257], ["N", 0.0, 0.8333, 0.1257], ["N", 1.0, 0.3333, 0.1257], ["Ga", 0.1667, 0.6667, 0.1678], ["Ga", 0.3333, 1.0, 0.1678], ["Ga", 0.1667, 0.1667, 0.1678], ["Ga", 0.3333, 0.5, 0.1678], ["Ga", 0.5, 0.8333, 0.1678], ["Ga", 0.5, 0.3333, 0.1678], ["Ga", 0.6667, 0.6667, 0.1678], ["Ga", 0.8333, 1.0, 0.1678], ["Ga", 0.6667, 0.1667, 0.1678], ["Ga", 0.8333, 0.5, 0.1678], ["Ga", 0.0, 0.8333, 0.1678], ["Ga", 1.0, 0.3333, 0.1678], ["N", 0.0, 0.5, 0.1816], ["N", 0.1667, 0.8333, 0.1816], ["N", 0.0, 0.0, 0.1816], ["N", 0.1667, 0.3333, 0.1816], ["N", 0.3333, 0.6667, 0.1816], ["N", 0.3333, 0.1667, 0.1816], ["N", 0.5, 0.5, 0.1816], ["N", 0.6667, 0.8333, 0.1816], ["N", 0.5, 0.0, 0.1816], ["N", 0.6667, 0.3333, 0.1816], ["N", 0.8333, 0.6667, 0.1816], ["N", 0.8333, 0.1667, 0.1816], ["Ga", 0.0, 0.5, 0.2238], ["Ga", 0.1667, 0.8333, 0.2238], ["Ga", 0.0, 0.0, 0.2238], ["Ga", 0.1667, 0.3333, 0.2238], ["Ga", 0.3333, 0.6667, 0.2238], ["Ga", 0.3333, 0.1667, 0.2238], ["Ga", 0.5, 0.5, 0.2238], ["Ga", 0.6667, 0.8333, 0.2238], ["Ga", 0.5, 0.0, 0.2238], ["Ga", 0.6667, 0.3333, 0.2238], ["Ga", 0.8333, 0.6667, 0.2238], ["Ga", 0.8333, 0.1667, 0.2238], ["N", 0.1667, 0.6667, 0.2376], ["N", 0.3333, 1.0, 0.2376], ["N", 0.1667, 0.1667, 0.2376], ["N", 0.3333, 0.5, 0.2376], ["N", 0.5, 0.8333, 0.2376], ["N", 0.5, 0.3333, 0.2376], ["N", 0.6667, 0.6667, 0.2376], ["N", 0.8333, 1.0, 0.2376], ["N", 0.6667, 0.1667, 0.2376], ["N", 0.8333, 0.5, 0.2376], ["N", 0.0, 0.8333, 0.2376], ["N", 1.0, 0.3333, 0.2376], ["H", 0.3333, 1.0, 0.2595], ["H", 0.1667, 0.1667, 0.2595], ["H", 0.3333, 0.5, 0.2595], ["H", 0.5, 0.8333, 0.2595], ["H", 0.6667, 0.6667, 0.2595], ["H", 0.6667, 0.1667, 0.2595], ["H", 0.8333, 0.5, 0.2595], ["H", 0.0, 0.8333, 0.2595], ["H", 1.0, 0.3333, 0.2595], ["Be", 0.4085, 0.823, 0.9454], ["Tm", 0.9988, 0.2072, 0.6727], ["O", 0.3259, 0.0233, 0.8946], ["Tm", 0.6414, 0.575, 0.7801], ["Tm", 0.2865, 0.2955, 0.731], ["Tm", 0.4239, 0.2125, 0.9182], ["Be", 0.9635, 0.0122, 0.7241], ["Be", 0.4588, 0.4624, 0.8882], ["O", 0.2241, 0.4102, 0.7607], ["Be", 0.6529, 0.7683, 0.9005], ["Be", 0.0316, 0.4373, 0.709], ["O", 0.3162, 0.341, 0.906], ["Tm", 0.1965, 0.9329, 0.7295], ["Be", 0.6737, 0.6714, 0.6535], ["Tm", 0.6931, 0.5528, 0.9316], ["O", 0.7841, 0.0146, 0.6854], ["O", 0.6622, 0.8581, 0.9642], ["O", 0.3529, 0.1539, 0.6475], ["O", 0.8331, 0.1361, 0.6398], ["O", 0.8881, 0.3569, 0.894], ["O", 0.7806, 0.3838, 0.825], ["Tm", 0.5136, 0.3448, 0.677], ["Tm", 0.9697, 0.2269, 0.7605], ["Be", 0.178, 0.0403, 0.7962], ["Be", 0.2914, 0.7571, 0.8154], ["O", 0.6579, 0.8252, 0.6417], ["O", 0.8131, 0.7157, 0.8084], ["O", 0.5299, 0.0785, 0.7994], ["Be", 0.7451, 0.8003, 0.9512], ["O", 0.4523, 0.5691, 0.8031], ["Tm", 0.9984, 0.8492, 0.9362], ["O", 0.9074, 0.3513, 0.6866], ["Tm", 0.3405, 0.5281, 0.6675], ["O", 0.8534, 0.9922, 0.7477], ["O", 0.5047, 0.9667, 0.961], ["O", 0.1672, 0.865, 0.6457], ["O", 0.5221, 0.5175, 0.9612], ["O", 0.747, 0.1763, 0.765], ["Be", 0.3673, 0.4602, 0.829], ["O", 0.3933, 0.8137, 0.9131], ["Be", 0.8897, 0.8716, 0.8207], ["O", 0.8059, 0.6754, 0.6392], ["O", 0.1401, 0.7332, 0.8831], ["O", 0.3955, 0.4972, 0.8603], ["O", 0.9725, 0.6377, 0.6879], ["Be", 0.4487, 0.0943, 0.8254], ["Be", 0.9196, 0.2553, 0.8771], ["O", 0.3553, 0.7995, 0.8474], ["O", 0.3175, 0.9595, 0.6899], ["Tm", 0.6426, 0.8196, 0.7077], ["O", 0.9489, 0.2215, 0.8052], ["Be", 0.1941, 0.7395, 0.8531], ["O", 0.5739, 0.4125, 0.8949], ["Tm", 0.053, 0.1613, 0.8334], ["O", 0.0272, 0.5407, 0.644], ["Be", 0.4486, 0.0825, 0.7128], ["O", 0.6427, 0.8438, 0.788], ["O", 0.6269, 0.8656, 0.88], ["Tm", 0.1223, 0.6289, 0.928], ["O", 0.4609, 0.7547, 0.6832], ["O", 0.9569, 0.9954, 0.6463], ["O", 0.994, 0.8954, 0.7124], ["O", 0.7854, 0.131, 0.8611], ["O", 0.8151, 0.7221, 0.9654], ["Tm", 0.2715, 0.6267, 0.7453], ["O", 0.4088, 0.011, 0.7452], ["O", 0.2073, 0.0818, 0.7631], ["O", 0.7298, 0.7102, 0.6861], ["O", 0.133, 0.6991, 0.8224], ["Be", 0.1832, 0.8976, 0.889], ["O", 0.0364, 0.8724, 0.8924], ["O", 0.8537, 0.9503, 0.8431], ["O", 0.4415, 0.3749, 0.769], ["Be", 0.7509, 0.858, 0.7646], ["Tm", 0.514, 0.009, 0.8849], ["O", 0.7098, 0.7214, 0.7466], ["Tm", 0.4263, 0.1734, 0.7728], ["O", 0.7742, 0.7924, 0.9196], ["Be", 0.795, 0.9738, 0.6525], ["O", 0.3372, 0.6955, 0.6401], ["Be", 0.1691, 0.1722, 0.9572], ["O", 0.9178, 0.6267, 0.9194], ["Be", 0.2002, 0.3709, 0.8903], ["Be", 0.6565, 0.9929, 0.9583], ["O", 0.0387, 0.9817, 0.8099], ["Be", 0.9645, 0.6964, 0.8868], ["Tm", 0.6796, 0.1515, 0.6662], ["O", 0.1451, 0.8012, 0.9574], ["Tm", 0.2098, 0.7241, 0.6788], ["Tm", 0.814, 0.6347, 0.72], ["O", 0.0656, 0.2684, 0.874], ["O", 0.5243, 0.5273, 0.6453], ["Tm", 0.718, 0.3626, 0.8706], ["O", 0.484, 0.7738, 0.7391], ["O", 0.5155, 0.9733, 0.6439], ["O", 0.3173, 0.0876, 0.8126], ["O", 0.1776, 0.3156, 0.9618], ["Be", 0.3247, 0.4067, 0.7853], ["O", 0.2202, 0.515, 0.9044], ["O", 0.1853, 0.5258, 0.6991], ["Tm", 0.7614, 0.33, 0.7327], ["O", 0.5229, 0.6171, 0.9066], ["Tm", 0.9096, 0.6001, 0.8206], ["O", 0.3675, 0.7515, 0.789], ["O", 0.7641, 0.4983, 0.7598], ["O", 0.693, 0.436, 0.703], ["O", 0.6768, 0.3745, 0.958], ["Tm", 0.3964, 0.6792, 0.8795], ["Be", 0.7579, 0.9751, 0.8613], ["O", 0.9937, 0.4706, 0.9589], ["O", 0.4005, 0.4336, 0.6986], ["Tm", 0.9622, 0.8166, 0.6665], ["Tm", 0.8078, 0.3087, 0.9365], ["O", 0.0621, 0.1749, 0.7162], ["O", 0.0315, 0.0291, 0.9612], ["O", 0.6078, 0.1443, 0.7078], ["O", 0.8625, 0.5946, 0.8635], ["O", 0.3105, 0.1686, 0.9587], ["O", 0.2555, 0.3261, 0.8149], ["O", 0.6614, 0.3148, 0.6459], ["O", 0.1797, 0.7379, 0.7287], ["O", 0.1727, 0.3403, 0.6463], ["Tm", 0.5511, 0.9591, 0.7643], ["Be", 0.9316, 0.497, 0.6699], ["Tm", 0.3418, 0.4959, 0.9405], ["Tm", 0.7445, 0.1869, 0.8155], ["O", 0.9829, 0.4079, 0.7399], ["Be", 0.4913, 0.8195, 0.6522], ["Be", 0.2947, 0.0059, 0.6597], ["O", 0.3245, 0.6731, 0.9603], ["O", 0.5478, 0.1553, 0.8511], ["Be", 0.4917, 0.7219, 0.7948], ["O", 0.3955, 0.1941, 0.7153], ["O", 0.7875, 0.1368, 0.9609], ["O", 0.6104, 0.19, 0.9104]]}, "structure_after_r2scan": {"lattice_angstrom": [[9.567, 5.524, 0.0], [-9.567, 5.524, 0.0], [0.0, 0.0, 46.423]], "sites_fractional": [["Ga", 0.0032, 0.5037, 0.6055], ["Ga", 0.1679, 0.8348, 0.6048], ["Ga", 0.9969, 0.9998, 0.6053], ["Ga", 0.1681, 0.3333, 0.6059], ["Ga", 0.3304, 0.6684, 0.6013], ["Ga", 0.3367, 0.1645, 0.6078], ["Ga", 0.5038, 0.5017, 0.6046], ["Ga", 0.6658, 0.8299, 0.6011], ["Ga", 0.5032, 0.9961, 0.6046], ["Ga", 0.6673, 0.3313, 0.6065], ["Ga", 0.831, 0.6636, 0.6009], ["Ga", 0.8359, 0.1656, 0.6012], ["N", 0.1644, 0.6697, 0.5895], ["N", 0.3369, 0.0, 0.5916], ["N", 0.1687, 0.1649, 0.5927], ["N", 0.3342, 0.4993, 0.5912], ["N", 0.5009, 0.8324, 0.5887], ["N", 0.4998, 0.3319, 0.5922], ["N", 0.6639, 0.6638, 0.5883], ["N", 0.8341, 0.9971, 0.5889], ["N", 0.667, 0.1658, 0.5906], ["N", 0.8327, 0.4956, 0.5907], ["N", 0.0019, 0.8357, 0.5909], ["N", 0.0038, 0.3361, 0.5909], ["Ga", 0.1656, 0.6673, 0.5481], ["Ga", 0.334, 0.0004, 0.5493], ["Ga", 0.1674, 0.1665, 0.5497], ["Ga", 0.3336, 0.4994, 0.5488], ["Ga", 0.5002, 0.834, 0.5476], ["Ga", 0.4999, 0.3328, 0.5496], ["Ga", 0.6656, 0.6659, 0.5473], ["Ga", 0.8339, 0.9994, 0.5476], ["Ga", 0.666, 0.1667, 0.5487], ["Ga", 0.8331, 0.4981, 0.5488], ["Ga", 0.001, 0.8346, 0.5487], ["Ga", 0.0015, 0.3348, 0.5488], ["N", 0.0, 0.5, 0.5347], ["N", 0.1667, 0.8333, 0.5347], ["N", 0.0, 0.0, 0.5347], ["N", 0.1667, 0.3333, 0.5347], ["N", 0.3333, 0.6667, 0.5347], ["N", 0.3333, 0.1667, 0.5347], ["N", 0.5, 0.5, 0.5347], ["N", 0.6667, 0.8333, 0.5347], ["N", 0.5, 0.0, 0.5347], ["N", 0.6667, 0.3333, 0.5347], ["N", 0.8333, 0.6667, 0.5347], ["N", 0.8333, 0.1667, 0.5347], ["Ga", 0.0, 0.5, 0.4925], ["Ga", 0.1667, 0.8333, 0.4925], ["Ga", 0.0, 0.0, 0.4925], ["Ga", 0.1667, 0.3333, 0.4925], ["Ga", 0.3333, 0.6667, 0.4925], ["Ga", 0.3333, 0.1667, 0.4925], ["Ga", 0.5, 0.5, 0.4925], ["Ga", 0.6667, 0.8333, 0.4925], ["Ga", 0.5, 0.0, 0.4925], ["Ga", 0.6667, 0.3333, 0.4925], ["Ga", 0.8333, 0.6667, 0.4925], ["Ga", 0.8333, 0.1667, 0.4925], ["N", 0.1667, 0.6667, 0.4787], ["N", 0.3333, 1.0, 0.4787], ["N", 0.1667, 0.1667, 0.4787], ["N", 0.3333, 0.5, 0.4787], ["N", 0.5, 0.8333, 0.4787], ["N", 0.5, 0.3333, 0.4787], ["N", 0.6667, 0.6667, 0.4787], ["N", 0.8333, 1.0, 0.4787], ["N", 0.6667, 0.1667, 0.4787], ["N", 0.8333, 0.5, 0.4787], ["N", 0.0, 0.8333, 0.4787], ["N", 1.0, 0.3333, 0.4787], ["Ga", 0.1667, 0.6667, 0.4366], ["Ga", 0.3333, 1.0, 0.4366], ["Ga", 0.1667, 0.1667, 0.4366], ["Ga", 0.3333, 0.5, 0.4366], ["Ga", 0.5, 0.8333, 0.4366], ["Ga", 0.5, 0.3333, 0.4366], ["Ga", 0.6667, 0.6667, 0.4366], ["Ga", 0.8333, 1.0, 0.4366], ["Ga", 0.6667, 0.1667, 0.4366], ["Ga", 0.8333, 0.5, 0.4366], ["Ga", 0.0, 0.8333, 0.4366], ["Ga", 1.0, 0.3333, 0.4366], ["N", 0.0, 0.5, 0.4228], ["N", 0.1667, 0.8333, 0.4228], ["N", 0.0, 0.0, 0.4228], ["N", 0.1667, 0.3333, 0.4228], ["N", 0.3333, 0.6667, 0.4228], ["N", 0.3333, 0.1667, 0.4228], ["N", 0.5, 0.5, 0.4228], ["N", 0.6667, 0.8333, 0.4228], ["N", 0.5, 0.0, 0.4228], ["N", 0.6667, 0.3333, 0.4228], ["N", 0.8333, 0.6667, 0.4228], ["N", 0.8333, 0.1667, 0.4228], ["Ga", 0.0, 0.5, 0.3806], ["Ga", 0.1667, 0.8333, 0.3806], ["Ga", 0.0, 0.0, 0.3806], ["Ga", 0.1667, 0.3333, 0.3806], ["Ga", 0.3333, 0.6667, 0.3806], ["Ga", 0.3333, 0.1667, 0.3806], ["Ga", 0.5, 0.5, 0.3806], ["Ga", 0.6667, 0.8333, 0.3806], ["Ga", 0.5, 0.0, 0.3806], ["Ga", 0.6667, 0.3333, 0.3806], ["Ga", 0.8333, 0.6667, 0.3806], ["Ga", 0.8333, 0.1667, 0.3806], ["N", 0.1667, 0.6667, 0.3668], ["N", 0.3333, 1.0, 0.3668], ["N", 0.1667, 0.1667, 0.3668], ["N", 0.3333, 0.5, 0.3668], ["N", 0.5, 0.8333, 0.3668], ["N", 0.5, 0.3333, 0.3668], ["N", 0.6667, 0.6667, 0.3668], ["N", 0.8333, 1.0, 0.3668], ["N", 0.6667, 0.1667, 0.3668], ["N", 0.8333, 0.5, 0.3668], ["N", 0.0, 0.8333, 0.3668], ["N", 1.0, 0.3333, 0.3668], ["H", 0.3333, 1.0, 0.3448], ["H", 0.1667, 0.1667, 0.3448], ["H", 0.3333, 0.5, 0.3448], ["H", 0.5, 0.8333, 0.3448], ["H", 0.6667, 0.6667, 0.3448], ["H", 0.6667, 0.1667, 0.3448], ["H", 0.8333, 0.5, 0.3448], ["H", 0.0, 0.8333, 0.3448], ["H", 1.0, 0.3333, 0.3448], ["Ga", 0.9996, 0.499, 0.9981], ["Ga", 0.1642, 0.829, 0.997], ["Ga", 0.0024, 0.0032, 0.0009], ["Ga", 0.1652, 0.3328, 0.0013], ["Ga", 0.3314, 0.6689, 0.0009], ["Ga", 0.334, 0.1673, 0.9991], ["Ga", 0.5039, 0.5017, 0.0006], ["Ga", 0.6633, 0.8328, 0.0041], ["Ga", 0.4975, 0.9992, 0.0004], ["Ga", 0.6668, 0.3413, 0.9977], ["Ga", 0.833, 0.6737, 0.0026], ["Ga", 0.8316, 0.1652, 0.0006], ["N", 0.1633, 0.6652, 0.0135], ["N", 0.3301, 0.9978, 0.0122], ["N", 0.1694, 0.1683, 0.0149], ["N", 0.3342, 0.5021, 0.0133], ["N", 0.4966, 0.8338, 0.0154], ["N", 0.4997, 0.3327, 0.0134], ["N", 0.6643, 0.6675, 0.0161], ["N", 0.8348, 0.0011, 0.0147], ["N", 0.6644, 0.1709, 0.0128], ["N", 0.8347, 0.5043, 0.0128], ["N", 0.0048, 0.8374, 0.014], ["N", 0.9974, 0.3319, 0.0136], ["Ga", 0.1656, 0.6666, 0.0554], ["Ga", 0.3322, 0.9993, 0.055], ["Ga", 0.1675, 0.1669, 0.0562], ["Ga", 0.3338, 0.5005, 0.0557], ["Ga", 0.4988, 0.8333, 0.0568], ["Ga", 0.5001, 0.3327, 0.0555], ["Ga", 0.6661, 0.6662, 0.0572], ["Ga", 0.8346, 0.001, 0.0565], ["Ga", 0.6661, 0.1677, 0.0553], ["Ga", 0.8336, 0.4999, 0.0553], ["Ga", 0.0018, 0.8344, 0.0558], ["Ga", 0.9996, 0.3334, 0.0558], ["N", 0.0, 0.5, 0.0697], ["N", 0.1667, 0.8333, 0.0697], ["N", 0.0, 0.0, 0.0697], ["N", 0.1667, 0.3333, 0.0697], ["N", 0.3333, 0.6667, 0.0697], ["N", 0.3333, 0.1667, 0.0697], ["N", 0.5, 0.5, 0.0697], ["N", 0.6667, 0.8333, 0.0697], ["N", 0.5, 0.0, 0.0697], ["N", 0.6667, 0.3333, 0.0697], ["N", 0.8333, 0.6667, 0.0697], ["N", 0.8333, 0.1667, 0.0697], ["Ga", 0.0, 0.5, 0.1119], ["Ga", 0.1667, 0.8333, 0.1119], ["Ga", 0.0, 0.0, 0.1119], ["Ga", 0.1667, 0.3333, 0.1119], ["Ga", 0.3333, 0.6667, 0.1119], ["Ga", 0.3333, 0.1667, 0.1119], ["Ga", 0.5, 0.5, 0.1119], ["Ga", 0.6667, 0.8333, 0.1119], ["Ga", 0.5, 0.0, 0.1119], ["Ga", 0.6667, 0.3333, 0.1119], ["Ga", 0.8333, 0.6667, 0.1119], ["Ga", 0.8333, 0.1667, 0.1119], ["N", 0.1667, 0.6667, 0.1257], ["N", 0.3333, 1.0, 0.1257], ["N", 0.1667, 0.1667, 0.1257], ["N", 0.3333, 0.5, 0.1257], ["N", 0.5, 0.8333, 0.1257], ["N", 0.5, 0.3333, 0.1257], ["N", 0.6667, 0.6667, 0.1257], ["N", 0.8333, 1.0, 0.1257], ["N", 0.6667, 0.1667, 0.1257], ["N", 0.8333, 0.5, 0.1257], ["N", 0.0, 0.8333, 0.1257], ["N", 1.0, 0.3333, 0.1257], ["Ga", 0.1667, 0.6667, 0.1678], ["Ga", 0.3333, 1.0, 0.1678], ["Ga", 0.1667, 0.1667, 0.1678], ["Ga", 0.3333, 0.5, 0.1678], ["Ga", 0.5, 0.8333, 0.1678], ["Ga", 0.5, 0.3333, 0.1678], ["Ga", 0.6667, 0.6667, 0.1678], ["Ga", 0.8333, 1.0, 0.1678], ["Ga", 0.6667, 0.1667, 0.1678], ["Ga", 0.8333, 0.5, 0.1678], ["Ga", 0.0, 0.8333, 0.1678], ["Ga", 1.0, 0.3333, 0.1678], ["N", 0.0, 0.5, 0.1816], ["N", 0.1667, 0.8333, 0.1816], ["N", 0.0, 0.0, 0.1816], ["N", 0.1667, 0.3333, 0.1816], ["N", 0.3333, 0.6667, 0.1816], ["N", 0.3333, 0.1667, 0.1816], ["N", 0.5, 0.5, 0.1816], ["N", 0.6667, 0.8333, 0.1816], ["N", 0.5, 0.0, 0.1816], ["N", 0.6667, 0.3333, 0.1816], ["N", 0.8333, 0.6667, 0.1816], ["N", 0.8333, 0.1667, 0.1816], ["Ga", 0.0, 0.5, 0.2238], ["Ga", 0.1667, 0.8333, 0.2238], ["Ga", 0.0, 0.0, 0.2238], ["Ga", 0.1667, 0.3333, 0.2238], ["Ga", 0.3333, 0.6667, 0.2238], ["Ga", 0.3333, 0.1667, 0.2238], ["Ga", 0.5, 0.5, 0.2238], ["Ga", 0.6667, 0.8333, 0.2238], ["Ga", 0.5, 0.0, 0.2238], ["Ga", 0.6667, 0.3333, 0.2238], ["Ga", 0.8333, 0.6667, 0.2238], ["Ga", 0.8333, 0.1667, 0.2238], ["N", 0.1667, 0.6667, 0.2376], ["N", 0.3333, 1.0, 0.2376], ["N", 0.1667, 0.1667, 0.2376], ["N", 0.3333, 0.5, 0.2376], ["N", 0.5, 0.8333, 0.2376], ["N", 0.5, 0.3333, 0.2376], ["N", 0.6667, 0.6667, 0.2376], ["N", 0.8333, 1.0, 0.2376], ["N", 0.6667, 0.1667, 0.2376], ["N", 0.8333, 0.5, 0.2376], ["N", 0.0, 0.8333, 0.2376], ["N", 1.0, 0.3333, 0.2376], ["H", 0.3333, 1.0, 0.2595], ["H", 0.1667, 0.1667, 0.2595], ["H", 0.3333, 0.5, 0.2595], ["H", 0.5, 0.8333, 0.2595], ["H", 0.6667, 0.6667, 0.2595], ["H", 0.6667, 0.1667, 0.2595], ["H", 0.8333, 0.5, 0.2595], ["H", 0.0, 0.8333, 0.2595], ["H", 1.0, 0.3333, 0.2595], ["Be", 0.409, 0.8219, 0.9455], ["Tm", 0.0047, 0.2031, 0.6731], ["O", 0.3316, 0.0224, 0.8951], ["Tm", 0.6406, 0.5694, 0.7807], ["Tm", 0.2889, 0.2883, 0.7318], ["Tm", 0.4302, 0.2125, 0.9184], ["Be", 0.9605, 0.0045, 0.724], ["Be", 0.4634, 0.4601, 0.8882], ["O", 0.2223, 0.4006, 0.7616], ["Be", 0.6554, 0.7672, 0.9007], ["Be", 0.0333, 0.4321, 0.7089], ["O", 0.3215, 0.3403, 0.9065], ["Tm", 0.1964, 0.9257, 0.7304], ["Be", 0.6755, 0.6662, 0.6536], ["Tm", 0.6962, 0.5548, 0.9311], ["O", 0.7924, 0.0103, 0.6855], ["O", 0.6648, 0.8575, 0.9641], ["O", 0.3527, 0.1501, 0.6477], ["O", 0.8367, 0.1343, 0.6401], ["O", 0.8964, 0.3573, 0.8944], ["O", 0.7866, 0.3789, 0.8252], ["Tm", 0.5154, 0.3406, 0.6777], ["Tm", 0.9727, 0.2194, 0.7612], ["Be", 0.1798, 0.0283, 0.7976], ["Be", 0.2973, 0.7576, 0.8152], ["O", 0.6617, 0.8246, 0.6417], ["O", 0.812, 0.7088, 0.8088], ["O", 0.5314, 0.0665, 0.8002], ["Be", 0.7503, 0.8021, 0.9512], ["O", 0.4501, 0.5625, 0.8029], ["Tm", 0.0015, 0.8507, 0.9354], ["O", 0.9104, 0.3471, 0.6863], ["Tm", 0.3439, 0.5262, 0.6679], ["O", 0.8487, 0.9842, 0.7474], ["O", 0.5069, 0.9663, 0.9608], ["O", 0.1684, 0.8618, 0.6456], ["O", 0.5273, 0.5186, 0.9615], ["O", 0.7517, 0.1724, 0.7663], ["Be", 0.3694, 0.4559, 0.8293], ["O", 0.3951, 0.8102, 0.9132], ["Be", 0.889, 0.8629, 0.8217], ["O", 0.8078, 0.6735, 0.6389], ["O", 0.146, 0.7323, 0.8828], ["O", 0.4036, 0.4968, 0.8603], ["O", 0.9744, 0.6333, 0.6875], ["Be", 0.4516, 0.0836, 0.8263], ["Be", 0.9242, 0.2513, 0.8783], ["O", 0.3614, 0.8018, 0.8473], ["O", 0.3151, 0.9533, 0.6903], ["Tm", 0.6465, 0.8148, 0.708], ["O", 0.9522, 0.2106, 0.8062], ["Be", 0.2002, 0.7409, 0.8527], ["O", 0.5791, 0.4114, 0.8948], ["Tm", 0.0569, 0.1516, 0.8347], ["O", 0.0292, 0.5378, 0.6438], ["Be", 0.4515, 0.0781, 0.714], ["O", 0.6436, 0.8348, 0.7881], ["O", 0.6278, 0.8631, 0.8806], ["Tm", 0.1253, 0.6281, 0.9274], ["O", 0.4656, 0.7522, 0.683], ["O", 0.9608, 0.9933, 0.646], ["O", 0.992, 0.8879, 0.7127], ["O", 0.7892, 0.1274, 0.8629], ["O", 0.8199, 0.7233, 0.9652], ["Tm", 0.2716, 0.6195, 0.7461], ["O", 0.4094, 0.0057, 0.7459], ["O", 0.2091, 0.0733, 0.7645], ["O", 0.7298, 0.7017, 0.6861], ["O", 0.1392, 0.6983, 0.8223], ["Be", 0.1896, 0.8975, 0.8885], ["O", 0.0426, 0.8724, 0.8914], ["O", 0.8533, 0.9435, 0.8439], ["O", 0.4404, 0.3667, 0.7697], ["Be", 0.7512, 0.8498, 0.7648], ["Tm", 0.5216, 0.0077, 0.8853], ["O", 0.7117, 0.7145, 0.7466], ["Tm", 0.4281, 0.1659, 0.7745], ["O", 0.7787, 0.7953, 0.9196], ["Be", 0.799, 0.9719, 0.6524], ["O", 0.3392, 0.694, 0.6402], ["Be", 0.1728, 0.1734, 0.9576], ["O", 0.921, 0.6276, 0.9188], ["Be", 0.2014, 0.3658, 0.8917], ["Be", 0.6583, 0.9916, 0.9581], ["O", 0.04, 0.9693, 0.8112], ["Be", 0.9698, 0.6954, 0.8862], ["Tm", 0.6847, 0.1498, 0.6672], ["O", 0.1474, 0.8018, 0.9573], ["Tm", 0.2102, 0.7204, 0.679], ["Tm", 0.817, 0.6282, 0.7203], ["O", 0.0688, 0.2612, 0.8755], ["O", 0.5258, 0.5243, 0.6452], ["Tm", 0.7249, 0.3615, 0.8706], ["O", 0.4839, 0.7665, 0.739], ["O", 0.5193, 0.9725, 0.6441], ["O", 0.318, 0.0746, 0.8142], ["O", 0.182, 0.3167, 0.9621], ["Be", 0.3243, 0.399, 0.786], ["O", 0.2238, 0.5124, 0.9046], ["O", 0.1865, 0.5215, 0.699], ["Tm", 0.7636, 0.3235, 0.734], ["O", 0.528, 0.6154, 0.9069], ["Tm", 0.9147, 0.5963, 0.8196], ["O", 0.3699, 0.7474, 0.7889], ["O", 0.7667, 0.494, 0.7605], ["O", 0.6962, 0.4276, 0.7034], ["O", 0.6782, 0.374, 0.9578], ["Tm", 0.3992, 0.6762, 0.8791], ["Be", 0.7612, 0.9714, 0.8624], ["O", 0.9966, 0.472, 0.959], ["O", 0.3993, 0.4267, 0.6988], ["Tm", 0.9625, 0.8129, 0.6668], ["Tm", 0.8107, 0.3078, 0.9366], ["O", 0.0637, 0.1664, 0.7169], ["O", 0.035, 0.0306, 0.9612], ["O", 0.6106, 0.1332, 0.7093], ["O", 0.8696, 0.5925, 0.8629], ["O", 0.3139, 0.1698, 0.959], ["O", 0.258, 0.32, 0.8158], ["O", 0.6612, 0.3096, 0.646], ["O", 0.178, 0.7302, 0.7293], ["O", 0.1758, 0.3393, 0.6459], ["Tm", 0.5568, 0.9556, 0.7639], ["Be", 0.9348, 0.4928, 0.6699], ["Tm", 0.3471, 0.4972, 0.9406], ["Tm", 0.7476, 0.1793, 0.8163], ["O", 0.9845, 0.3998, 0.7398], ["Be", 0.4936, 0.818, 0.6523], ["Be", 0.2955, 0.0018, 0.66], ["O", 0.3261, 0.6726, 0.9605], ["O", 0.5537, 0.1527, 0.8513], ["Be", 0.4921, 0.7163, 0.7948], ["O", 0.4012, 0.1909, 0.7153], ["O", 0.7894, 0.1353, 0.9611], ["O", 0.6169, 0.1909, 0.9104]]}, "definitions": "The barrier for holes is the channel's valence edge less the insulator's, and that for electrons is the insulator's conduction edge less the channel's. By our own rule, the glass's valence edge passes over one filled level for every 20 anions, which in oxides usually puts it 0.2 to 0.7 eV under the highest, and with nitrogen can put it further. Its conduction edge passes over up to as many empty levels that are spread over fewer than ten atoms.", "run_times": ["r²SCAN and HSE06 on the channel's crystal in our DFT code (4 atoms): 11 s on 16 vCPUs (Intel Xeon).", "melt, quench and vibrations of the glass with PET-MAD, 6 runs (117 atoms): 2,082 to 2,470 s each on 4 vCPUs (AMD EPYC).", "r²SCAN relaxation of the glass in our DFT code, 6 runs (117 atoms): 96 to 357 s each on 16 vCPUs (AMD EPYC, Intel Xeon).", "levels of the glass in our DFT code, once with HSE06 and twice with dielectric-dependent PBE0, 6 runs (117 atoms): 217 to 625 s each on 16 vCPUs (AMD EPYC, Intel Xeon).", "melt and quench of the insulator on the channel with PET-MAD, 10 runs (303 atoms): 866 to 1,833 s each on 16 vCPUs (AMD EPYC, Intel Xeon).", "r²SCAN relaxation of the stack in our DFT code, 10 runs (393 atoms): 395 to 1,281 s each on 16 vCPUs (AMD EPYC, Intel Xeon)."]}